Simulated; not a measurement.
{"formula": "SrCd2As2", "space_group": "P-3m1", "property": "electric field gradients and quadrupole couplings", "method": {"name": "r²SCAN+rVV10", "program": "dft", "known_error": "In our tests on 74 crystals, 83 quadrupole couplings of various elements lay typically 10% from the measured ones, and within 25% four times in five, though small ones can be far off."}, "notes": ["The gradients are for atoms at rest. Vzz is the tensor's principal value of largest size. A coupling is the size of eQVzz/h, for the isotope's tabulated quadrupole moment Q (Stone, IAEA, INDC(NDS)-0833, 2021)."], "caution": "The crystal's structure or ground state is in some doubt; see the notes after the results.", "values": {"sites": {"Sr": {"Vzz_1e21_V_per_m2": 0.33, "asymmetry": 0.0, "isotope": "87Sr", "quadrupole_coupling_size_MHz": 2.46, "highest_NQR_line_MHz": 0.41}, "Cd": {"Vzz_1e21_V_per_m2": 1.94, "asymmetry": 0.0}, "As": {"Vzz_1e21_V_per_m2": -0.82, "asymmetry": 0.0, "Vzz_axis": "along c (towards a neighbouring Cd)", "isotope": "75As", "quadrupole_coupling_size_MHz": 6.15, "highest_NQR_line_MHz": 3.08}}}, "structure": {"cell": {"a": 4.454, "c": 7.401}, "sites": [["Sr", "1a", 0, 0, 0], ["Cd", "2d", "1/3", "2/3", 0.3682], ["As", "2d", "1/3", "2/3", 0.7499]], "relaxed_in": "r²SCAN+rVV10", "starting_structure": "a calculated one from the Materials Project"}, "ground_state": {"method": "r²SCAN+rVV10", "program": "dft", "energy_above_hull_meV_per_atom": 0, "magnetic_order": "none"}, "notes_on_the_results": {"notes": ["By Löwdin's projections, As's p orbital along the axis of Vzz holds 1.51 electrons, and the two across it 1.48 each on average. These counts move charge from anions to cations, so they compare only between sites with like neighbours, and to about 0.03 electron. In our tests an imbalance of under 0.2 electron followed the gradient poorly.", "The remaining notes are on the crystal's structure and ground state.", "At its size, the gap in r²SCAN+rVV10 is typically 20 to 40% too narrow, by our tests, and can be under half the real one."]}, "run_times": {"this_property": ["r²SCAN+rVV10 single point with electric field gradients (5 atoms, 375 k-points): 6 s on 4 vCPUs (AMD EPYC).", "r²SCAN+rVV10 single point (5 atoms, 375 k-points): 7 s on 4 vCPUs (AMD EPYC).", "Together these used 52 vCPU-seconds."]}}